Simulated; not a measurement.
{"step": "CH2CHCHCH2* + O* → CH2CHCHCH* + OH*", "face": "Ru(10-15)", "about": "Part of a network of reactions for the thermal atomic layer deposition of Ru on itself. The slab was cut from the crystal at rev-vdW-DF2's lattice (a = 2.711, c = 4.276 Å), and is 7.2 Å thick, with its lowest 50% of atoms held. It has narrow (0001) terraces, between steps of both close-packed sorts. In rev-vdW-DF2's tests of this slab with Cl, CO and an adatom, a finer k-mesh than the energies' moved an energy of adsorption by up to 0.01 eV (0.6%), a wider cell (where the site was the same) by 0.01 eV (0.6%), and more held layers by 0.13 eV (7.0%), where the percentages are of those energies' mean size.", "method": "Plane-wave PAW DFT in our DFT code. rev-vdW-DF2 made the structures and vibrations, from starts that learned potentials proposed, and r²SCAN+rVV10, optB88-vdW and RPBE are single points on those structures. optB88-vdW is close kin to rev-vdW-DF2, so their agreement shows little, and RPBE has no dispersion, so it binds large fragments too weakly. A star marks what is adsorbed. Each fragment is alone in its cell on a clean face, where a film that grows is crowded and rough. Energies are electronic, with no zero-point energy unless they say so. The slab is Ru80, with its lowest 40 atoms held, in a cell of 1.35 nm² by 22.5 Å, with a dipole correction. Its k-mesh is 2×2 shifted for structures and 3×3 for energies, which are extrapolated from a Gaussian smearing of 0.2 eV. Each energy had a search for lower electronic states. rev-vdW-DF2's also tested for a magnet, and the other methods have spin only where it found one. Wavenumbers are with the slab held still, so by the reduced mass the stretch of a bond to one of its atoms is too low, by up to about half where that atom is much the lighter. Reactants and products are each at their lowest found, and apart, from runs that aren't among those timed here. Atoms count as bonded within 1.22 times the sum of their covalent radii plus 0.1 Å, and hollows of different stacking aren't told apart.", "search": "The learned potential PET-MAD began 18 scans and 40 guesses with the bonds half made, and refined the lowest, which it also tried at 24 other places. Another learned potential climbed from 32 copies of the lowest tops. DFT tried 4 of the lowest paths, and a lower one may exist. Moves between sites and conformers are taken to be faster than the step. One calculator jumped between all these structures, which is the likely cause of any warning on its trajectory's energy.", "known_errors": ["Against 15 barriers of small molecules on Ru, Rh, Ir and NiAl, derived from measurements (three are those of functionals that match molecular beams, one of them RPBE), the mean absolute error was 0.41 eV (46% of the mean size) in rev-vdW-DF2, 0.50 (55%) in r²SCAN+rVV10, 0.35 (39%) in optB88-vdW and 0.16 (18%) in RPBE. On average rev-vdW-DF2 put the 7 from the gas 0.56 eV (77%) too low, the 5 splittings on the surface 0.29 eV (31%) too low and the 3 recombinations 0.28 eV (22%) too high. In rev-vdW-DF2, 29 differences between them of over 0.2 eV (0.87 on average) were 58% off, and 86% had the right sign. So rev-vdW-DF2 missed our pass mark (0.2 eV and 25%, with differences under 50% off and 85% right in sign). RPBE met it. Trends between faces are barely tested. No measured case had a halogen, a precursor or a large ligand, or was on Mo or a silicide.", "A random 162 steps were searched again on PET-MAD alone, about three times as hard and from another seed. In rev-vdW-DF2 its top was over 0.1 eV lower (about 14% of a typical barrier) in 24, and that much higher in 11. Only 10 of the lower ones were converged saddles that lead to the products, and those were at most 0.5 eV lower.", "As a test of the program alone, VASP made r²SCAN+rVV10 single points on the same structures for 1099 steps of smaller fragments without spin. Its barriers differed from our DFT code's by a mean 0.004 eV (0.6% of their mean size), and by at most 0.03."], "outcome": "The top is a saddle that was converged on DFT's forces, with a negative curvature along its mode. DFT relaxations from its two sides gave the structures before and after it. Those could stop at 0.05 eV/Å, so either may be a shelf and no true minimum.", "top_above_the_reactants_eV": {"rev-vdW-DF2": 1.85, "r²SCAN+rVV10": 1.96, "optB88-vdW": 1.96, "RPBE": 2.22, "range": "0.37 eV, 19% of their mean size (0.11 eV without RPBE)"}, "reaction_energy_eV": {"rev-vdW-DF2": 0.67, "r²SCAN+rVV10": 0.64, "optB88-vdW": 0.85, "RPBE": 1.01, "range": "0.37 eV, 47% of their mean size (0.21 eV without RPBE)", "signs": "agree"}, "rates": {"about": "By transition-state theory, at kT/h over the highest in free energy of the top and the two sides, with no tunnelling, diffusion or count of equivalent paths. Where two fragments meet, a constant is per site, and is to be multiplied by both coverages. The adsorbate's atoms vibrate harmonically on a rigid slab, with imaginary modes and those under 50 cm⁻¹ raised to that, which understates the entropy of what is loosely bound.", "°C": [200, 300, 400], "forward": {"rev-vdW-DF2_zero_point_change_to_the_top_eV": -0.2, "rev-vdW-DF2_prefactor_over_the_top_at_300_°C_per_s": "2.9e+12", "log10_rate_constant_per_s": {"rev-vdW-DF2": [-5.2, -2.0, 0.1], "r²SCAN+rVV10": [-6.4, -3.0, -0.7], "optB88-vdW": [-6.4, -3.1, -0.7], "RPBE": [-9.2, -5.4, -2.7], "range": [4.0, 3.4, 2.8], "range_without_RPBE": [1.2, 1.1, 0.8]}}, "backward": {"rev-vdW-DF2_zero_point_change_to_the_top_eV": -0.07, "rev-vdW-DF2_prefactor_over_the_top_at_300_°C_per_s": "3.3e+12", "log10_rate_constant_per_s": {"rev-vdW-DF2": [0.7, 2.8, 4.2], "r²SCAN+rVV10": [-0.8, 1.5, 3.1], "optB88-vdW": [1.4, 3.3, 4.7], "RPBE": [0.3, 2.4, 3.9], "range": [2.2, 1.8, 1.6], "range_without_RPBE": [2.2, 1.8, 1.6]}}}, "in_rev-vdW-DF2": {"apart": {"CH2CHCHCH2*": "C to 1 Ru (×2); C to 2 Ru (×2)", "O*": "O to 2 Ru", "CH2CHCHCH*": "C to 3 Ru; H to 1 Ru; C to 2 Ru (×2); C to 1 Ru", "OH*": "O to 2 Ru"}, "along_the_path": {"before": {"eV_against_the_top_on_the_structures_mesh": -0.95, "parting_C8–H10_Å": 1.09, "forming_H10–O11_Å": 3.1, "bonded": "C to 1 Ru (×3); C to 2 Ru; O to 2 Ru"}, "top": {"eV_against_the_top_on_the_structures_mesh": 0.0, "parting_C8–H10_Å": 1.4, "forming_H10–O11_Å": 1.23, "bonded": "C to 1 Ru (×2); C to 3 Ru; H to 1 Ru; O to 2 Ru"}, "after": {"eV_against_the_top_on_the_structures_mesh": -0.59, "parting_C8–H10_Å": 2.82, "forming_H10–O11_Å": 0.98, "bonded": "C to 1 Ru (×2); C to 3 Ru; H to 1 Ru; O to 2 Ru"}}, "at_the_top": {"bonds_to_the_slab_Å": {"C1–Ru(s)": [2.14], "C6–Ru(s)": [2.18], "C8–Ru(s)": [2.21, 2.26, 2.44], "H9–Ru(s)": [1.92], "O11–Ru(s)": [2.0, 2.04]}, "own_bonds_Å": {"C1–C4": 1.44, "C4–C6": 1.44, "C6–C8": 1.46, "C8–H9": 1.17, "C8–H10": 1.4, "H10–O11": 1.23}, "bader_charge_e": -1.17, "bader_charges_e": {"C1": -0.16, "C4": -0.09, "C6": -0.11, "C8": -0.45, "O11": -0.94}, "work_function_eV": {"clean": 4.87, "with_it": 4.66}, "d_band_centre_of_the_bonded_atoms_when_clean_eV": -1.44, "largest_move_of_a_slab_atom_Å": 0.11, "wavenumbers_cm-1": "1483i 88 124 204 230 254 296 400 410 484 527 539 609 666 773 807 820 902 913 1015 1055 1088 1161 1178 1279 1337 1363 1417 2297 2971 2975 3033 3047", "structure_Å": "C1 0.00 0.00 2.03; H2 -0.83 -0.33 2.67; H3 0.35 1.01 2.26; C4 1.01 -0.99 1.78; H5 0.85 -2.00 2.20; C6 2.33 -0.74 1.27; H7 3.12 -1.47 1.51; C8 2.72 0.50 0.62; H9 2.09 1.41 0.96; H10 3.90 1.16 0.98; O11 4.96 1.76 1.19; Ru(s) -0.75 -0.08 0.03; Ru(s) 1.58 -1.20 -0.72; Ru(s) 3.61 0.39 -1.41; Ru(s) 1.26 1.53 -0.76; Ru(s) 5.98 0.64 -0.11; Ru(s) 5.57 3.25 -0.07"}}, "run_times": ["a search for a fragment's poses with the learned potential PET-MAD (90 atoms): 437 s on 16 vCPUs (AMD EPYC).", "a search for a step's saddles with the learned potential PET-MAD (91 atoms): 559 s on 16 vCPUs (AMD EPYC).", "rev-vdW-DF2 search for a saddle and its ends in our DFT code, with the learned potential PET-MAD choosing the steps, 2 runs (91 atoms): 574 to 1,111 s each on 16 vCPUs (AMD EPYC).", "rev-vdW-DF2 relaxation of a slab in our DFT code (80 atoms): 45 s on 16 vCPUs (AMD EPYC).", "rev-vdW-DF2 single point on a slab in our DFT code, with a search for lower electronic states, 3 runs (80 to 91 atoms): 29 to 2,337 s each on 16 vCPUs (AMD EPYC, Intel Xeon).", "r²SCAN+rVV10 single point on a slab in our DFT code, with a search for lower electronic states, 2 runs (80 to 91 atoms): 156 to 284 s each on 16 vCPUs (AMD EPYC).", "optB88-vdW single point on a slab in our DFT code, with a search for lower electronic states, 2 runs (80 to 91 atoms): 54 to 75 s each on 16 vCPUs (AMD EPYC, Intel Xeon).", "RPBE single point on a slab in our DFT code, with a search for lower electronic states, 2 runs (80 to 91 atoms): 37 to 145 s each on 16 vCPUs (AMD EPYC, Intel Xeon).", "searches for saddles and their ends with a learned potential, and not DFT (91 atoms): 14 s on one shared H100.", "rev-vdW-DF2 force constants of an adsorbate by finite differences in our DFT code, 2 runs (91 atoms): 863 to 1,165 s each on 16 vCPUs (AMD EPYC, Intel Xeon)."]}